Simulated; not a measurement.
{"formula": "CaLaNiZn", "space_group": "Amm2", "property": "plasma frequency and Fermi velocity", "method": {"name": "r²SCAN", "program": "The DFT code and BoltzTraP2 26.3.1", "known_error": "In our tests on 28 metals, its plasma frequencies missed the measured ones by 13% in the median and were mostly too high, most of all in the magnets Fe and FeSn, at 1.7 and 2.6 times the measured."}, "notes": ["BoltzTraP2 interpolated the bands from 342 irreducible k-points. The sums over the Fermi surface are at 300 K, without spin–orbit coupling. The plasma frequency is Drude's, unscreened. All electrons are taken to have one mean free path λ, which isn't calculated. Correlations that make electrons heavier are left out."], "structure": {"cell": {"a": 4.009, "b": 4.054, "c": 12.005}, "sites": [["Ca", "2a", 0, 0, 0], ["La", "2b", 0.5, 0, 0.2812], ["Ni", "2a", 0, 0, 0.7185], ["Zn", "2b", 0.5, 0, 0.5838]], "relaxed_in": "r²SCAN", "starting_structure": "a calculated one from the Alexandria database"}, "values": {"plasma_frequency_eV": 2.89, "rms_fermi_velocity_1e5_m_per_s": 3.69, "resistivity_times_mean_free_path_1e-16_ohm_m2": 23.0, "lowest_plasma_frequency_eV": 2.8, "highest_plasma_frequency_eV": 3.01, "resistivity_times_mean_free_path_along_best_axis_1e-16_ohm_m2": 20.6, "resistivity_times_mean_free_path_along_worst_axis_1e-16_ohm_m2": 24.5}, "ground_state": {"method": "r²SCAN", "program": "dft", "energy_above_hull_meV_per_atom": 41, "magnetic_order": "none"}, "notes_on_the_results": {"notes": ["The plasma frequency is 3.01 eV along c, 2.84 along a and 2.80 along b, with a root mean square of 2.89. On their own k-mesh, these sums have 0.57 states per eV and atom at the Fermi level.", "The resistivity times λ is 20.6 × 10⁻¹⁶ Ω m² along c, 24.3 along a and 24.5 along b, with a harmonic mean of 23.0."]}, "run_times": {"this_property": ["r²SCAN single point with band energies, 3 runs (4 atoms, 480 k-points): from 15 s (bands at 136 k-points) to 24 s (bands at 320 k-points) on 4 vCPUs (AMD EPYC), summing to 62 s.", "BoltzTraP2, band interpolation and Boltzmann transport, 2 runs (4 atoms, 4 bands): 5 s (136 irreducible k-points) and 5 s (342 irreducible k-points) on 4 vCPUs (AMD EPYC).", "Together these used 4.8 vCPU-minutes."]}}